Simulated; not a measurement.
{"formula": "La4Ag3O4S4", "space_group": "I-42m", "property": "electric field gradients and quadrupole couplings", "method": {"name": "r²SCAN", "program": "dft", "known_error": "In our tests on 74 crystals, 83 quadrupole couplings of various elements lay typically 10% from the measured ones, and within 25% four times in five, though small ones can be far off."}, "notes": ["The gradients are for atoms at rest. Vzz is the tensor's principal value of largest size. A coupling is the size of eQVzz/h, for the isotope's tabulated quadrupole moment Q (Stone, IAEA, INDC(NDS)-0833, 2021). A site's number counts its element's sites in the structure's order."], "values": {"sites": {"Ag1": {"Vzz_1e21_V_per_m2": 0.56, "asymmetry": 0.0}, "Ag2": {"Vzz_1e21_V_per_m2": -1.73, "asymmetry": 0.01}, "La": {"Vzz_1e21_V_per_m2": 8.91, "asymmetry": 0.11, "Vzz_axis": "along c", "isotope": "139La", "quadrupole_coupling_size_MHz": 44.4, "highest_NQR_line_MHz": 9.5}, "O1": {"Vzz_1e21_V_per_m2": 0.66, "asymmetry": 0.0, "isotope": "17O", "quadrupole_coupling_size_MHz": 0.41, "highest_NQR_line_MHz": 0.123}, "O2": {"Vzz_1e21_V_per_m2": 0.49, "asymmetry": 0.42, "isotope": "17O", "quadrupole_coupling_size_MHz": 0.301, "highest_NQR_line_MHz": 0.088}, "S": {"Vzz_1e21_V_per_m2": -5.82, "asymmetry": 0.18, "isotope": "33S", "quadrupole_coupling_size_MHz": 9.76, "highest_NQR_line_MHz": 4.91}}}, "structure": {"cell": {"a": 5.722, "c": 17.874}, "sites": [["Ag", "2a", 0, 0, 0], ["Ag", "4c", 0, 0.5, 0], ["La", "8i", 0.2488, 0.2488, 0.1806], ["O", "4d", 0, 0.5, 0.25], ["O", "4e", 0, 0, 0.251], ["S", "8i", 0.2495, 0.2495, 0.4083]], "relaxed_in": "r²SCAN", "starting_structure": "a calculated one, made by putting other elements into a structure from the Materials Project or the Crystallography Open Database and relaxing it with the learned potential PET-OMat"}, "ground_state": {"method": "r²SCAN", "program": "dft", "energy_above_hull_meV_per_atom": 51, "magnetic_order": "none"}, "notes_on_the_results": {"notes": ["Among the atoms of La, Vzz lies along 4 different directions.", "At Ag1, Ag2, O1, O2 and S, a coarser mesh of k-points may change the gradient by up to a quarter, or by 0.04 × 10²¹ V/m² where it is small."]}, "run_times": {"this_property": ["r²SCAN single point with electric field gradients (15 atoms, 800 k-points): 21 s on 16 vCPUs (AMD EPYC).", "r²SCAN single point with electric field gradients (15 atoms, 288 k-points): 39 s on 4 vCPUs (AMD EPYC).", "Together these used 8.2 vCPU-minutes."]}}